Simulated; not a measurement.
{"formula": "ZrPtGa5", "space_group": "P4/mmm", "property": "optical response and colour of a metal", "method": {"name": "r²SCAN", "program": "dft", "known_error": "In our tests on 21 metals, its reflectance near 633 nm missed the measured one by 4 percentage points in the median, but by 19 to 28 in copper, TiN and AuAl₂, and in an earlier test by 38 in VN."}, "notes": ["The spectrum is that of independent particles, without local fields or spin–orbit coupling. The free electrons' damping isn't calculated, but taken as 0.1 eV. The transitions between bands are smeared by 0.1 eV, and their lifetimes, which would smooth peaks and dips, are left out.", "A reflectance is a flat surface's at normal incidence, and the colour is that of its mirror reflection in daylight. They and ε are means over polarisations. The film is free-standing and has that mean ε, and the sunlight is AM1.5G. The sphere is far smaller than the wavelength, and a value for a range is a mean over photon energy.", "The lowest plasmon is taken as the first energy at which ε₁ rises through zero with an ε₂ under 2, or under 5 if that zero is sharp. The strongest peak of energy loss can lie far higher. Over 8 eV ε₁ often grazes zero, so the plasmon can be many eV wide, and another zero could have counted. Its energy hasn't been tested against measurement."], "structure": {"cell": {"a": 4.279, "c": 6.628}, "sites": [["Zr", "1a", 0, 0, 0], ["Pt", "1b", 0, 0, 0.5], ["Ga", "1c", 0.5, 0.5, 0], ["Ga", "4i", 0, 0.5, 0.288]], "relaxed_in": "r²SCAN", "starting_structure": "a calculated one from the Alexandria database"}, "values": {"unscreened_plasma_energy_of_free_electrons_eV": 5.74, "least_unscreened_plasma_energy_over_polarisations_eV": 4.15, "polarisation_of_plasmon_and_onset": "across c", "lowest_plasmon_eV": 14.98, "interband_onset_eV": null, "reflectance_percent": {"450 nm": 56, "550 nm": 56, "633 nm": 61, "650 nm": 61}, "permittivity_at_633_nm": {"ε1": -2.8, "ε2": 21}, "interband_ε2": {"0.5 eV": 47, "0.75 eV": 42, "1 eV": 34, "1.25 eV": 28, "1.5 eV": 22, "2 eV": 20, "3 eV": 17, "5 eV": 11}, "plasmonic_quality_−ε1/ε2_at_633_nm": 0.13, "colour_CIELAB": {"L*": 80, "a*": 4, "b*": 1, "C*": 4}, "sunlight_absorbed_by_an_opaque_piece_percent": 35, "daylight_through_a_10_nm_film_percent": 23, "width_of_hyperbolic_range_eV": 0.0, "absorption_of_a_small_sphere_in_water_um2_per_um3": {"400 to 700 nm": 15, "700 to 1350 nm": 4.3}, "mean_interband_ε2_from_800_to_2500_nm": 34}, "ground_state": {"method": "r²SCAN", "program": "dft", "energy_above_hull_meV_per_atom": 66, "magnetic_order": "none"}, "notes_on_the_results": {"notes": ["The free electrons' plasma energy is 5.74 eV (6.4 across c and 4.2 along c). The plasmon is given for light polarised across c, where the crystal conducts best. That polarisation's ε₁ first rises through zero at 3.16 eV, but with an ε₂ of 12 that is too damped to count as a plasmon. The lowest zero that is sharp, or has little loss, is the plasmon at 14.98 eV.", "Up to 8 eV, the mean ε₂ of the transitions between bands has a local peak of 13 at 4.6 eV. For light polarised across c, the ε₂ of the transitions between bands is already over 1 at 0.3 eV, the lowest energy that is looked at, so no onset is given. A clear window, in which it stays under 1 just above the plasmon, is looked for only where the plasmon lies under 5 eV.", "At 633 nm, by axis, ε is −9.4 + 18i across c and 11 + 28i along c. Depending on the polarisation, it reflects 64% across c and 55% along c, a contrast of 9 points.", "Between 0.5 and 5 eV, a small sphere of it in water absorbs with its most prominent peak at 4.21 eV, where its cross-section for each volume is 44 μm² per μm³ and ε is −5.4 + 8.6i for the polarisation that absorbs most. The sphere's plasmon needs ε₁ near −3.5 and a small ε₂.", "From 0.68 eV to 2.76 eV, ε₁ is negative for one polarisation and positive for another, and that is the widest of several such stretches. But to count as hyperbolic it has to be larger in size than ε₂ in both, and no such range is 0.05 eV wide. Within that stretch it comes nearest at 1.82 eV, where ε is −10 + 18i across c and 11 + 25i along c."]}, "run_times": {"this_property": ["r²SCAN single point with independent-particle optics (7 atoms, 490 k-points, 245-point k-mesh for the optics, 95 bands, k·p interpolation between the k-points): 27 s on 4 vCPUs (AMD EPYC)."]}}